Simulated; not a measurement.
{"formula": "FeAl2", "space_group": "I4/mmm", "property": "orbital make-up of the electronic states", "method": {"name": "r²SCAN, with Löwdin's projections of the states", "program": "our DFT code", "known_error": "In our tests on 61 crystals, our DFT code and VASP agreed within 0.05 eV on a centre and 1 point on a share nine times in ten, but another choice of orbitals often changes a share by 10 to 60% of itself, and typically moves a centre by 0.1 eV, or by 0.3 for an early metal's d and 0.7 for a metal's p."}, "notes": ["Our DFT code projects the states on free atoms' orbitals, made orthogonal by Löwdin's method, and our own script averages over energy, so counts and shares are approximate.", "A shell's centre is the mean energy of the middle 80% of its filled states, over all its element's atoms, and its marks are the means around their 10% and 90% points. Its count includes its share of the bonds, so a formally empty shell has one too.", "Energies are from the Fermi level, and states are counted down to −12 eV, or −17 for Al 3p. A shell may have gaps between its marks, so its centre is a mean and needn't be a level. Weight in a distant band can pull a mark far out, and the centre too.", "Densities of states are of both spins, and are converged to about 5%, except beside narrow peaks and in dips. Those at the Fermi level are averaged over about 0.1 eV, so beside a steep edge they take in its tail.", "The rest of the states lies in shells that aren't named, such as most elements' outer s, or in no orbital, as between the atoms. Most metals' empty p shells aren't projected on, so their neighbours' counts and shares take in part of that weight.", "The remaining notes are on the crystal's structure and ground state.", "r²SCAN can give a metal moments that are too large, or that the real one lacks, and can choose the wrong order."], "caution": "The crystal's structure or ground state is in some doubt; see the notes after the results.", "structure": {"cell": {"a": 2.998, "c": 8.444}, "sites": [["Fe", "2a", 0, 0, 0], ["Al", "4e", 0, 0, 0.3462]], "relaxed_in": "r²SCAN", "starting_structure": "a calculated one, made by putting other elements into a structure from the Materials Project or the Crystallography Open Database and relaxing it with the learned potential PET-OMat"}, "values": {"filled_shells": {"Fe 3d": {"electrons_per_atom": 7.1, "centre_eV": -1.85, "lower_mark_eV": -3.8, "upper_mark_eV": -0.9}, "Al 3p": {"electrons_per_atom": 2.3, "centre_eV": -4.29, "lower_mark_eV": -8.6, "upper_mark_eV": -1.2}}, "states_at_the_fermi_level_per_eV_per_atom": 0.007, "mean_states_per_eV_per_atom_in_ranges_from_the_fermi_level": {"−1.5 to 0 eV": 0.82, "−0.3 to 0 eV": 0.02, "0 to 0.3 eV": 0.016, "0 to 1.5 eV": 0.37}, "shares_at_the_fermi_level_percent": {"Al 3p": 55, "Fe 3d": 40, "the rest": 5}, "states_at_the_fermi_level_per_eV_per_atom_of_its_element": {"Fe 3d": 0.009, "Al 3p": 0.006}}, "ground_state": {"method": "r²SCAN", "program": "our DFT code", "energy_above_hull_meV_per_atom": 0, "magnetic_order": "antiferromagnetic"}, "notes_on_the_results": {"notes": ["Within 1.5 eV of the Fermi level the density of states, per eV and atom and averaged over about 0.1 eV, is highest (1.62) at −0.95 eV. It stays above half of that from −2.23 to −0.68 eV. Within 1.5 eV of the Fermi level it is lowest (0.005) at −0.05 eV.", "The remaining notes are on the crystal's structure and ground state.", "Learned potentials relaxed some other structures of this formula and put them higher, and DFT didn't calculate them, so one may still be lower."]}, "run_times": {"this_property": ["Our DFT code, r²SCAN single point with density of states (6 atoms, 9×9×9 k-mesh, 4,624-point k-mesh for the density of states, spin-polarised): 10 s on 16 vCPUs (AMD EPYC)."]}}